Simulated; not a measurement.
{"formula": "NaBa3TaO6", "space_group": "R-3c", "property": "point defect", "of": {"defect": "N on O's site"}, "method": {"name": "DD-RSH-CAM supercell at one k-point, with the atoms held where r²SCAN left them after a search in PBEsol, and corrected for its size", "program": "VASP 6.6.1, with our DFT code for the band gap and the permittivities, and pydefect 0.10.1 for the correction", "known_error": "Four deep acceptors' levels were 0.4 to 1.2 eV deeper than measured."}, "notes": ["Charges from +3 to −1 were calculated, in a supercell of 66 atoms whose images lie 10.3 Å apart. There, at one mean-value k-point, away from Γ, VASP relaxed 18 defect structures with PBEsol, and then, with r²SCAN, the best at each charge that the defect held. A relaxation stops, often at its first step in the second functional, once it is predicted to gain under 4 meV more in the first or 8 meV in the second, and that gain is counted. One that runs out of steps may have up to 50 meV left. The size correction (after Kumagai and Oba) uses a static permittivity of 15 to 22 by axis.", "The remaining notes are on the crystal's structure and ground state.", "In a wide-gap oxide of Ti, V, Nb, Ta, Mo or W, the gap in r²SCAN is typically 0 to 15% below the measured edge of absorption, by our tests."], "caution": "Some of these results are doubtful; see the notes after them.", "values": {"host_band_gap_eV": 6.34, "stable_charges": [3, 2, 1, 0, -1], "further_charges_may_be_stable": true, "transition_levels": [{"charges": "+3/+2", "above_valence_band_eV": 1.56, "below_conduction_band_eV": 4.77}, {"charges": "+2/+1", "above_valence_band_eV": 2.62, "below_conduction_band_eV": 3.72}, {"charges": "+1/0", "above_valence_band_eV": 2.74, "below_conduction_band_eV": 3.6}, {"charges": "0/-1", "above_valence_band_eV": 3.31, "below_conduction_band_eV": 3.03}]}, "structure": {"cell": {"a": 10.296, "c": 11.936}, "sites": [["Na", "6a", 0, 0, 0.25], ["Ba", "18e", 0.3513, 0, 0.25], ["Ta", "6b", 0, 0, 0], ["O", "36f", 0.0202, 0.1683, 0.4021]], "relaxed_in": "r²SCAN", "starting_structure": "a calculated one from the Materials Project"}, "ground_state": {"method": "r²SCAN", "program": "our DFT code", "energy_above_hull_meV_per_atom": 0, "magnetic_order": "none"}, "notes_on_the_results": {"notes": ["VASP then ran DD-RSH-CAM on five of the defect's structures and on the perfect cell, with the atoms held. Those are the states that were stable in r²SCAN or might become so, and the hybrid hasn't tested any other charge. The valence-band top is the perfect cell's highest level, moved by r²SCAN's step from its k-point to the true top, and the gap of 6.3 eV is DD-RSH-CAM's by our DFT code. These values leave out spin–orbit coupling, which hardly changes the ground state's gap. DD-RSH-CAM's share of exact exchange falls from 100% at short range to 26% at long range, which is the inverse of the crystal's electronic permittivity, and is half way between at 0.4 Å. Where a band edge is made of d levels whose shell isn't full, DD-RSH-CAM's gap can be far too wide: by 1 to 3 eV in the monoxides from MnO to NiO (Liu et al., 2020, J. Phys.: Condens. Matter 32, 015502). In our tests it is 0.7 eV too wide in TiO₂, whose shell is empty, and in LiCoO₂, whose cobalt has no moment, it is 6.5 eV where HSE06 gives 4.2.", "As the Fermi level rises through the gap, the defect's charge goes from +3 to +2, then +1, then 0, then −1. (+3/+2) lies 1.56 eV above the valence-band top and 4.77 eV below the conduction-band bottom. (+2/+1) lies 2.62 eV above the valence-band top and 3.72 eV below the conduction-band bottom. (+1/0) lies 2.74 eV above the valence-band top and 3.60 eV below the conduction-band bottom. (0/−1) lies 3.31 eV above the valence-band top and 3.03 eV below the conduction-band bottom.", "Counting from the valence-band top, the study from r²SCAN's energies, in HSE06's gap of 4.9 eV, has (+3/+2) at 0.43 eV; (+2/+1) at 1.54 eV; (+1/0) at 1.55 eV; (0/−1) at 2.16 eV. That puts (+3/+2) 4.50 eV, (+2/+1) 3.38 eV, (+1/0) 3.38 eV and (0/−1) 2.76 eV below HSE06's conduction-band bottom.", "At a charge of −1, it has 1 Ta at 1.91 Å, 1 Na at 2.48 Å and 3 Ba at 2.70 to 2.79 Å, where O had 1 Ta at 2.01 Å, 1 Na at 2.45 Å and 3 Ba at 2.70 to 2.80 Å. At a charge of 0, with one unpaired electron and 73% of the atoms' spin on one N, it has 1 Ta at 2.09 Å, 1 Na at 2.47 Å and 4 Ba at 2.74 to 2.99 Å, where O had 1 Ta at 2.01 Å, 1 Na at 2.45 Å and 4 Ba at 2.70 to 3.00 Å. At a charge of +1, with two unpaired electrons and 74% of the atoms' spin on one N, it has 1 Ta at 2.21 Å, 1 Na at 2.43 Å, 1 O at 2.69 Å and 4 Ba at 2.81 to 3.04 Å, where O had 1 Ta at 2.01 Å, 1 Na at 2.45 Å, 4 Ba at 2.70 to 3.00 Å and 1 O at 2.84 Å. At a charge of +2, with one unpaired electron and 67% of the atoms' spin on one N, it has 1 O at 1.40 Å, 1 Ta at 2.13 Å and 1 Na at 2.26 Å, where O had 1 Ta at 2.01 Å, 1 Na at 2.45 Å and 3 Ba at 2.70 to 2.80 Å (of which 3 Ba are now 3.04 to 3.77 Å away), and lies 1.0 Å off the site. At a charge of +3, it has 2 O at 1.48 Å, 1 Ta at 2.07 Å, 1 Na at 2.19 Å and 1 Ba at 2.73 Å, where O had 1 Ta at 2.01 Å, 1 Na at 2.45 Å and 3 Ba at 2.70 to 2.80 Å (of which 2 Ba are now 3.20 to 3.78 Å away), and lies 1.1 Å off the site, and one O atom has moved 1.6 Å towards the defect's site.", "At a charge of +3, DD-RSH-CAM leaves a force of 1.2 eV/Å, net of any in the perfect cell, on an atom, so that state might gain up to some tenths of an eV by relaxing.", "No charge more positive than +3 was calculated, though it may reach one, so a level may be missing. Each charge's spin was chosen at a k-point that splits degenerate levels, and in PBEsol unless another came close there, so a higher one may be the true one. Only the nearest neighbours are listed, so longer bonds may be left out.", "In r²SCAN another spin lay about as low at a charge of +1. The hybrid wasn't run with that spin, so such a charge may be more stable than it seems here.", "The charge +1 is stable by only 0.06 eV, which is within this method's error, so it may not be stable at all. In the study in r²SCAN, the last hole at a charge of +3 is bound hardly more deeply, if at all, than one that traps itself in the perfect crystal, which gains 0.68 eV with its self-interaction avoided. So it may belong or pass to the host, and that charge may not be stable."]}, "run_times": {"this_property": ["Our DFT code, r²SCAN DFPT permittivity and Born charges with their ground state (22 atoms, 32 k-points, further k-points of its own for the field's response): 14 s on 16 vCPUs (AMD EPYC).", "Our DFT code, RPA@r²SCAN dielectric matrix at one q-point with its ground state (22 atoms, 4 k-points, 1,524 empty bands, 150 eV screening cutoff): 42 s on 16 vCPUs (Intel Xeon).", "Our DFT code, DD-RSH-CAM single point (22 atoms, 3×3×3 k-mesh): 59 s on 16 vCPUs (Intel Xeon).", "Our DFT code, DD-RSH-CAM's screened stand-in single point with band energies (22 atoms, 3×3×3 k-mesh, bands at 1 k-point): 76 s on 16 vCPUs (Intel Xeon).", "Our DFT code, r²SCAN single point (22 atoms, 32 k-points): 14 s on 4 vCPUs (Intel Xeon).", "Our DFT code, HSE06 single point with band energies (22 atoms, 3×3×3 k-mesh, bands at 1 k-point): 92 s on 16 vCPUs (Intel Xeon).", "Our DFT code, r²SCAN single point with band energies (22 atoms, 54 k-points, bands at 4 k-points): 16 s on 4 vCPUs (Intel Xeon).", "Our DFT code, r²SCAN DFPT Γ-point phonons, permittivity and Born charges with their ground state (22 atoms, 32 k-points, further k-points of its own for the field's response): 48 s on 16 vCPUs (AMD EPYC).", "pydefect, finite-size charge corrections, 25 runs: 1 to 3 s each on 4 vCPUs, summing to 63 s.", "Its runs, timed or not, include those on the perfect crystal, and the semilocal search for the defect's structures."]}}